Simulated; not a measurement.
{"formula": "Ba2SrRhO6", "space_group": "Fm-3m", "property": "electronic permittivity and Born charges", "method": {"name": "HSE06 perturbation theory, with the ions held, on the structure from r²SCAN, in its magnetic order and averaged over that order's domains", "program": "dft", "known_error": "In our tests of HSE06 on 15 magnetic insulators, beside four in which it gave no value or didn't finish, the electronic permittivity was typically 6% from the measured one, and no crystal's mean error was much over 10%, except in two compounds of Eu, whose values were 20 and 51% too high, but no tested crystal had a moment on a 4d or 5d metal."}, "notes": ["The indices and the reflectance, at normal incidence, hold well below the gap and above the vibrations, and the polarisability is by Clausius and Mossotti's relation.", "Tensors have x along a and y in the plane of a and b, and a Born tensor is that of the atom at its site's listed position, with a row for each direction of the field.", "The remaining notes are on the crystal's structure and ground state.", "r²SCAN can choose the wrong magnetic order, or give one to a crystal that really has none."], "caution": "Some of these results are doubtful; see the notes after them.", "values": {"electronic_permittivity": 5.38, "refractive_index": 2.32, "principal_refractive_indices": [2.319, 2.319, 2.319], "birefringence": 0.0, "reflectance_below_the_gap": 0.158, "electronic_polarisability_Å3_per_formula_unit": 22.1, "electronic_permittivity_tensor": [[5.38, 0, 0], [0, 5.38, 0], [0, 0, 5.38]], "born_charges_e": [{"site": "Ba", "mean": 2.74}, {"site": "Sr", "mean": 3.95}, {"site": "Rh", "mean": 6.96}, {"site": "O", "mean": -2.73, "tensor": [[-4.51, 0, 0], [0, -1.84, 0], [0, 0, -1.84]]}]}, "structure": {"cell": {"a": 8.545}, "sites": [["Ba", "8c", 0.25, 0.25, 0.25], ["Sr", "4a", 0, 0, 0], ["Rh", "4b", 0.5, 0.5, 0.5], ["O", "24e", 0.2759, 0, 0]], "relaxed_in": "r²SCAN", "starting_structure": "a calculated one from the Alexandria database"}, "ground_state": {"method": "r²SCAN", "program": "dft", "energy_above_hull_meV_per_atom": 10, "magnetic_order": "antiferromagnetic"}, "repeats": [{"of": "the electrons' response", "report": ["Electronic permittivity: no result. "]}], "notes_on_the_results": {"notes": ["Where the gap without exact exchange is narrow or closed, as it is here, HSE06's electronic permittivity can be far off.", "The structure's stability wasn't tested in HSE06. In r²SCAN a vibration at Γ is imaginary, at 109i cm⁻¹.", "The remaining notes are on the crystal's structure and ground state.", "The crystal lies 10 meV per atom above another structure of this formula, one from Alexandria in space group P2_1/c.", "Without a U, the gap in r²SCAN of a compound with moments on an open d shell can be several times too narrow.", "The ground state leaves out spin–orbit coupling, which is strong on Rh, and can change or remove the moments, and with them the order and any gap."]}, "run_times": {"this_property": ["HSE06 single point (20 atoms, 36 k-points, spin-polarised): 43 s on 16 vCPUs (Intel Xeon).", "HSE06 DFPT permittivity and Born charges with their ground state (20 atoms, 36 k-points, further k-points of its own for the field's response, spin-polarised): 9.8 min on 32 vCPUs (Intel Xeon).", "Together these used 5.4 vCPU-hours."]}}